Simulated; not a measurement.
{"formula": "PtSnSi", "space_group": "R-3m", "property": "phonon-limited electrical resistivity", "method": {"name": "Harmonic phonons and their coupling to the electrons by linear response in r²SCAN, without spin–orbit coupling, and then the Boltzmann equation, whose result our own script scales to the converged plasma energy", "program": "dft", "known_error": "In our tests it gave 0.35 to 1.6 times the measured resistivities of 37 compounds, and typically 0.85 times."}, "notes": ["The mesh of phonons stands for a supercell 13 Å wide. The electrons' smearing of 0.4 eV, with which the phonons were calculated, can hide a weak charge-density wave. For the sums over the Fermi surface, the phonons and their coupling were interpolated onto a much denser mesh.", "The resistivity that is given without an axis is the inverse of the conductivity's mean over directions, the mean free path is a mean too, and the plasma energy a root mean square.", "The wire is a square one along the best of three directions at right angles, whose walls scatter every electron diffusely. Wires in other directions may differ: in our two tests on cubic metals, they gave up to 7% more in NiAl, and about twice as much in ReO₃.", "Spin–orbit coupling is left out, which may matter with Pt.", "In our tests on 20 superconductors, λ in r²SCAN was typically 1.5 times the value inferred from experiment.", "The remaining notes are on the crystal's structure and ground state.", "r²SCAN puts grey tin, the reference for Sn, about 0.1 eV per atom too far below white tin, the metal (against the real difference in Mehl et al., arXiv:2010.07168). So a metal's formation energy can be about 0.1 eV too high for each Sn atom, as our fit to measured intermetallics also finds, with a wide scatter. That changes its energy above the hull only where elemental Sn is a competing phase."], "caution": "Some of these results are doubtful; see the notes after them.", "values": {"resistivity_300K_microohm_cm": 16, "resistivity_by_axis_300K_microohm_cm": {"a": 14, "c": 28}, "resistivity_rise_300K_percent_per_K": 0.35, "resistivity_77K_microohm_cm": 3.4, "resistivity_of_8nm_wire_along_best_of_three_axes_300K_microohm_cm": 23, "current_weighted_mean_free_path_300K_nm": 6.7, "drude_lifetime_300K_fs": 5.8, "electronic_thermal_conductivity_by_wiedemann_franz_300K_W_per_m_K": 45, "plasma_energy_eV": 7.1, "plasma_energy_by_axis_eV": {"a": 7.8, "c": 5.5}, "root_mean_square_fermi_speed_1e6_m_per_s": 1.05, "states_of_both_spins_at_fermi_level_per_eV_per_atom": 0.35, "electron_phonon_coupling_lambda": 0.7, "transport_electron_phonon_coupling": 0.72, "phonon_energy_below_which_half_of_the_transport_coupling_lies_meV": 8.1, "phonon_energy_below_which_half_of_the_resistivity_at_77K_lies_meV": 7.0}, "structure": {"cell": {"a": 3.932, "c": 26.638}, "sites": [["Pt", "6c", 0, 0, 0.1055], ["Sn", "6c", 0, 0, 0.377], ["Si", "6c", 0, 0, 0.1969]], "relaxed_in": "r²SCAN", "starting_structure": "a calculated one from the Alexandria database"}, "ground_state": {"method": "r²SCAN", "program": "dft", "energy_above_hull_meV_per_atom": 32, "magnetic_order": "none"}, "notes_on_the_results": {"notes": ["In μΩ cm, the resistivity is 1207 times the transport coupling, λ_tr, over the square of the plasma energy in eV, times 0.97 for how fully 300 K excites the phonons, and times 0.99 for the rest: the current favours the states that scatter least, and the bands change within kT of the Fermi level. The rise with temperature and the value at 77 K are by Ziman's formula, which at 77 K lay 10 to 80% above the full Boltzmann equation in our tests.", "The mean free path isn't scaled to the converged plasma energy, and its convergence with the mesh for the Fermi surface wasn't checked. With an eighth of the points on the mesh for the Fermi surface, the resistivity comes out within 1%, and the wire's differs by under 1%. The full mesh's density of states is within 3% of the converged one. The phonons' own mesh wasn't refined. At q = (0, 0, 1.5) and q = (0.5, 0, 0.5) in the reciprocal axes of the cell that is given, where a distortion would double the primitive cell, the phonons are merely interpolated, so an instability there could be missed."]}, "run_times": {"this_property": ["r²SCAN single point (6 atoms, 100 k-points): 5 s on 4 vCPUs (Intel Xeon).", "r²SCAN relaxation (6 atoms, 392 k-points, 5 steps): 15 s on 4 vCPUs (Intel Xeon).", "r²SCAN relaxation (6 atoms, 800 k-points, 5 steps): 9 s on 16 vCPUs (Intel Xeon).", "r²SCAN DFPT electron–phonon coupling with its ground state, Boltzmann resistivity and Eliashberg equations (6 atoms, 432 k-points, 16-point q-mesh, 8,192-point fine k- and q-mesh): 5.9 min on 60 vCPUs (Intel Xeon).", "Together these used 5.9 vCPU-hours."]}}